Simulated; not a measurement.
{"formula": "ScNi12Sn3", "space_group": "P4/mmm", "property": "magnetic ground state among collinear orders", "method": {"name": "r²SCAN", "program": "dft", "known_error": "On metals of V to Ni other than oxides and halides in our tests, it told rightly whether a magnet has a net moment or is an antiferromagnet in 82 of 96, made strong magnets' net moments 14% too large on average, and gave moments to 13 of 22 that have no magnetic order. Its competing phases and elements may have used any of our builds. Put on one zero, their energies agreed within 0.13 meV per atom in nine of ten, but about one magnetic run in fifty ended in another state."}, "notes": ["The moments are spins alone, and a site's is that within a sphere whose radius is about 0.4 of its atom's shortest bond.", "A label such as Ni1 counts that element's sites, in the structure's order.", "The values with spin–orbit coupling rest on a further run, with no atom moved and the spins started along c. All the others leave it out.", "Moments that are too large can reverse the polarisation's sign, as they do in iron.", "In our tests r²SCAN made most magnetic metals' net moments too large, a few by over half. A weak moment can be several times too large, and even a large one may not be real."], "caution": "Some of these results are doubtful; see the notes after them.", "values": {"magnetic_order": "ferromagnetic", "kind_of_order_is_decided_in_this_method": false, "net_moment_μB_per_formula_unit": 0.98, "magnetisation_T": 0.057, "site_moments_μB": {"Sc": -0.06, "Ni1": 0.32, "Ni3": 0.07, "Ni4": 0.21}, "spin_polarisation_at_fermi_level_percent": -51, "with_spin_orbit": {"sizes_of_spin_moments_μB": {"Ni": {"from": 0.01, "to": 0.3}}, "net_spin_moment_μB_per_formula_unit": 0.81}, "without_it_on_the_same_k_points": {"sizes_of_spin_moments_μB": {"Ni": {"from": 0.01, "to": 0.3}}, "net_spin_moment_μB_per_formula_unit": 0.82}, "list_of_orders": [{"order": "parallel spins", "energy_meV_per_magnetic_atom": 0}, {"order": "spins opposed in all of the Ni4–Ni4 pairs at 11.02 Å", "energy_meV_per_magnetic_atom": 0.4}, {"order": "no moments", "energy_meV_per_magnetic_atom": 6.6}]}, "structure": {"cell": {"a": 3.694, "c": 14.669}, "sites": [["Sc", "1a", 0, 0, 0], ["Ni", "1c", 0.5, 0.5, 0], ["Ni", "1d", 0.5, 0.5, 0.5], ["Ni", "2h", 0.5, 0.5, 0.2506], ["Ni", "4i", 0, 0.5, 0.1245], ["Ni", "4i", 0, 0.5, 0.3744], ["Sn", "1b", 0, 0, 0.5], ["Sn", "2g", 0, 0, 0.249]], "relaxed_in": "r²SCAN", "starting_structure": "a calculated one, made by putting other elements into a structure from the Materials Project or the Crystallography Open Database and relaxing it with the learned potential PET-OMat"}, "ground_state": {"method": "r²SCAN", "program": "dft", "energy_above_hull_meV_per_atom": 23}, "notes_on_the_results": {"notes": ["By their coarse meshes of k-points, the list's energies can be several meV off.", "The polarisation is averaged over about 0.1 eV, and is negative since it favours the minority spin.", "The magnetic order is undecided, since the lowest states are too close to rank with confidence. One of them has opposed spins and no net moment, and the values are for another. DFT often gives a metal weak moments that the real one lacks, so this one's may not be real.", "This is the lowest state found from 14 collinear starts. The list's distances and energies, per magnetic atom, are from rougher runs with fewer k-points, on the structure relaxed from parallel spins. With the full k-points, and relaxed only where that promised a gain, the best other state lies 0.3 meV per magnetic atom higher. The atoms that count as magnetic here are 5/12 of the Ni."]}}